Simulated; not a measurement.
{"formula": "MgAg3", "space_group": "I4/mmm", "property": "electric field gradients and quadrupole couplings", "method": {"name": "r²SCAN", "program": "dft", "known_error": "In our tests on 74 crystals, 83 quadrupole couplings of various elements lay typically 10% from the measured ones, and within 25% four times in five, though small ones can be far off."}, "notes": ["The gradients are for atoms at rest. Vzz is the tensor's principal value of largest size. A coupling is the size of eQVzz/h, for the isotope's tabulated quadrupole moment Q (Stone, IAEA, INDC(NDS)-0833, 2021). A site's number counts its element's sites in the structure's order."], "caution": "Some of these results are doubtful; see the notes after them.", "values": {"sites": {"Mg": {"Vzz_1e21_V_per_m2": 0.09, "asymmetry": 0.0, "Vzz_axis": "along c", "isotope": "25Mg", "quadrupole_coupling_size_MHz": 0.412, "highest_NQR_line_MHz": 0.124}, "Ag1": {"Vzz_1e21_V_per_m2": -3.79, "asymmetry": 0.0}, "Ag2": {"Vzz_1e21_V_per_m2": 1.51, "asymmetry": 0.0}}}, "structure": {"cell": {"a": 4.123, "c": 8.214}, "sites": [["Mg", "2a", 0, 0, 0], ["Ag", "2b", 0, 0, 0.5], ["Ag", "4d", 0, 0.5, 0.25]], "relaxed_in": "r²SCAN", "starting_structure": "a calculated one from the Materials Project"}, "ground_state": {"method": "r²SCAN", "program": "dft", "energy_above_hull_meV_per_atom": 0, "magnetic_order": "none"}, "notes_on_the_results": {"notes": ["At Ag1 and Ag2, a coarser mesh of k-points may change the gradient by up to a quarter, or by 0.04 × 10²¹ V/m² where it is small."]}, "run_times": {"this_property": ["r²SCAN single point with electric field gradients (4 atoms, 16,000 k-points): 7 s on 16 vCPUs (AMD EPYC).", "r²SCAN single point with electric field gradients (4 atoms, 5,488 k-points): 34 s on 4 vCPUs (Intel Xeon).", "Together these used 4.1 vCPU-minutes."]}}